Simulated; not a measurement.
{"material": "amorphous Fe₇₃B₁₇Cr₁₀", "nominal_atomic_percent": {"B": 17.0, "Cr": 10.0, "Fe": 73.0}, "how_its_cells_were_made": "The learned potential PET-OMat-S 1.0 cooled 4 melts of about 100 atoms (starting temperature 2500 to 2600 K) at 69 to 72 K/ps, with its pressure corrected to DFT's, to 45% of their starting temperature, and then to 300 K in a few ps. VASP, in r²SCAN at one k-point, with collinear spin from a ferromagnetic start, then relaxed each glass's atoms and volume at 0 K. So fast a quench leaves more disorder than a real glass has, and the composition may really crystallise or unmix.", "cell": "Number 3 of 4. One cell's values scatter about the glass's.", "atoms_in_the_cell": {"B": 16, "Cr": 10, "Fe": 71}, "structure": {"method": "A learned potential's quench, relaxed in r²SCAN by VASP.", "cubic_cell_side_angstrom": 10.204, "positions_angstrom": {"B": [[3.09, 3.76, 7.78], [5.8, 8.34, 4.91], [9.4, 1.17, 10.17], [2.2, 4.59, 3.94], [10.06, 7.76, 8.16], [5.86, 6.92, 7.94], [6.62, 9.95, 1.16], [6.12, 3.43, 8.86], [6.74, 5.48, 1.82], [8.25, 1.1, 8.79], [1.85, 7.15, 0.27], [10.05, 9.81, 0.62], [0.2, 1.01, 4.47], [1.78, 2.38, 1.41], [5.51, 0.46, 7.95], [7.32, 2.07, 3.21]], "Cr": [[4.57, 0.01, 4.2], [6.54, 4.94, 5.97], [2.05, 9.24, 0.96], [7.23, 5.06, 8.2], [2.56, 6.25, 2.19], [8.7, 6.5, 2.37], [0.46, 2.35, 5.99], [2.24, 0.89, 4.81], [9.04, 8.72, 6.34], [2.16, 1.49, 7.91]], "Fe": [[9.88, 7.68, 0.04], [4.12, 2.5, 4.08], [5.06, 8.86, 7.05], [1.09, 4.05, 7.49], [8.09, 9.56, 10.12], [9.34, 6.07, 6.96], [4.45, 2.4, 8.47], [4.79, 4.97, 8.17], [3.65, 1.85, 0.39], [6.8, 2.08, 7.48], [5.99, 3.95, 3.31], [8.0, 3.78, 2.03], [8.81, 1.05, 6.58], [1.17, 7.52, 6.52], [2.77, 5.53, 6.63], [1.75, 8.72, 8.74], [8.13, 5.58, 0.31], [1.87, 3.44, 9.7], [8.15, 1.22, 1.63], [9.17, 2.75, 4.0], [0.5, 9.09, 4.36], [8.74, 9.05, 2.13], [8.73, 3.65, 6.63], [0.67, 5.44, 0.7], [0.9, 10.11, 6.55], [6.57, 7.77, 1.56], [2.58, 8.98, 3.24], [4.8, 5.76, 1.99], [5.63, 3.88, 0.58], [9.63, 4.68, 9.0], [1.34, 2.77, 3.47], [6.43, 6.39, 3.87], [9.95, 2.27, 8.46], [6.17, 1.2, 9.84], [3.27, 5.37, 10.06], [3.72, 7.31, 8.36], [7.07, 7.36, 6.3], [0.54, 4.76, 5.29], [2.56, 3.22, 5.71], [7.34, 9.74, 7.91], [10.05, 3.04, 1.03], [4.55, 7.73, 3.35], [0.31, 4.88, 2.96], [7.85, 8.26, 4.17], [4.6, 9.83, 1.44], [9.8, 6.92, 4.6], [4.11, 5.17, 4.28], [3.94, 7.71, 0.64], [8.37, 4.96, 4.44], [7.99, 7.47, 8.7], [6.68, 10.07, 5.74], [5.78, 8.78, 9.52], [1.3, 6.24, 8.66], [0.62, 7.69, 2.36], [8.55, 0.4, 4.16], [4.75, 3.57, 6.21], [4.67, 6.79, 5.92], [2.08, 6.78, 4.42], [2.94, 1.05, 2.47], [9.86, 9.85, 8.57], [5.57, 1.79, 2.12], [3.02, 8.83, 5.77], [0.41, 0.74, 2.37], [6.55, 9.93, 3.18], [6.72, 2.27, 5.11], [3.78, 10.1, 9.05], [7.95, 2.99, 9.78], [5.79, 6.3, 9.99], [1.29, 1.02, 10.15], [3.27, 3.73, 2.08], [4.32, 1.1, 6.35]]}}, "density": {"method": "The volume that VASP's r²SCAN gave after the learned potential's quench.", "known_error": "Against 31 measured amorphous metals it was 3% high on average, and its root-mean-square error in a change was 9%.", "g_per_cm3": 7.28}}